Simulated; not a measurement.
{"formula": "Rb3Y3SnSe8", "space_group": "R-3m", "property": "Bader charges", "method": {"name": "r²SCAN+rVV10, with Bader's analysis of the density", "program": "our DFT code", "known_error": "In our tests on over 100 crystals, our DFT code's and VASP's mean charges of an element differed by 0.01 e in the median, and by about 0.3 e at most, in perchlorates, where our DFT code's match a calculation with all the electrons."}, "notes": ["Sites are numbered by element in the order of the structure's list, and are given only where an element's atoms differ by 0.05 e or more.", "A Bader charge is not an oxidation state: in a salt it's usually smaller, and in an alloy it also counts how the atoms share the space.", "Our own script averages the atoms' charges, and gives any maximum of the density on a bond between two like atoms of a non-metal or metalloid to those atoms.", "The values leave out spin–orbit coupling.", "The remaining notes are on the crystal's structure and ground state.", "With spin–orbit coupling a gap in r²SCAN+rVV10 is usually too narrow, so it needn't be nearer the real one than the gap without."], "caution": "The crystal's structure or ground state is in some doubt; see the notes after the results.", "structure": {"cell": {"a": 8.233, "c": 24.199}, "sites": [["Rb", "9d", 0.5, 0, 0.5], ["Y", "9e", 0.5, 0, 0], ["Sn", "3a", 0, 0, 0], ["Se", "6c", 0, 0, 0.268], ["Se", "18h", 0.1599, 0.8401, 0.064]], "relaxed_in": "r²SCAN+rVV10", "starting_structure": "a calculated one from the Alexandria database"}, "values": {"mean_charges_e": {"Rb": 0.8, "Y": 1.98, "Sn": 1.4, "Se": -1.22}, "charges_of_unlike_sites_e": {"Se1": -1.37, "Se2": -1.17}, "mean_basin_volumes_Å3": {"Rb": 28.6, "Y": 15.2, "Sn": 17.5, "Se": 38.3}}, "ground_state": {"method": "r²SCAN+rVV10", "program": "our DFT code", "energy_above_hull_meV_per_atom": 32, "magnetic_order": "none"}, "notes_on_the_results": {"notes": ["The basins leave out 4% of the cell, where the density is under 0.001 electrons per bohr³.", "The remaining notes are on the crystal's structure and ground state.", "In r²SCAN+rVV10, a gap as narrow as this crystal's is often half the real one, or less."]}, "run_times": {"this_property": ["Our DFT code, r²SCAN+rVV10 single point with Bader charges (15 atoms, 108 k-points): 65 s on 4 vCPUs (Intel Xeon)."]}}